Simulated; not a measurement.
{"reaction": "[AlMe2(OtBu)]2 → 2 AlMe2(OtBu)", "what": "Splitting the dimer of (tert-butoxo)dimethylaluminium, in the gas", "ligands": {"Me": "methyl", "OtBu": "tert-butoxo"}, "about": "Each species is calculated as one uncharged molecule in vacuum, in its lowest form found, whatever its form in a real solid, liquid or vapour. Molecules are chosen to fill series, and some have never been made.", "series": ["Splitting the dimer of MMe2(OtBu), in the gas", "Splitting the dimer of Al(OtBu)Z2, in the gas", "Splitting the dimer of AlMe2Z, in the gas"], "method": {"program": "The DFT code, in Gaussian basis sets, with all electrons and scalar relativity (X2C).", "structures": "Shapes, conformers and spins were searched with the learned potential OrbMol-v2. The lowest few of each spin were then relaxed in PBE0-D3(BJ), which also gave the harmonic vibrations. That used x2c-TZVPPall on C and H, and the energies' basis on other atoms.", "energies": "Single points on those structures, each with a search for lower electronic states, in x2c-TZVPPall (quadruple zeta from K on) with added diffuse functions, and with no counterpoise correction. Open shells are unrestricted, and so is a singlet where that lowers it. Each species has the spin that is lowest in ωB97M-V, which is the main method. ωB97M(2) is a double hybrid.", "CCSD(T)": "On restricted Hartree–Fock orbitals, in x2c-TZVPPall, plus MP2's change on going to x2c-QZVPPall with added diffuse functions. Hf to Hg instead have cc-pwCVTZ-PP and cc-pwCVQZ-PP, with core potentials. The valence is correlated, with any shells just under it, and the rest is frozen. It isn't extrapolated to a complete basis.", "thermal_terms": "An ideal gas at 1 bar, of rigid rotors with PBE0-D3(BJ)'s unscaled harmonic vibrations. The entropy of modes under about 100 cm⁻¹ is damped by Grimme's formula. Only one conformer counts, so entropies and free energies of floppy molecules are rough. All the methods share these terms, and the spin–orbit shift.", "charges_and_bond_orders": "Intrinsic charges and spin populations come from the DFT code's own form of intrinsic atomic orbitals, and bond orders are Wiberg–Mayer indices in similar orbitals.", "spin_orbit_coupling": "Only degenerate radicals' first-order lowering is counted, from their PBE0 orbitals, or for a free atom from the DFT code's built-in PBE atom."}, "check_against_measurements": "This reaction counts as unchecked, as the check had too few cases like it. On 20 measured enthalpies of splitting dimers (halides of Li, Na, K, Al, Ga, In, Sn and Fe, and Al2Me6), ωB97M-V is off by a mean of 5 kJ/mol (3.1%), and passes the marks that were set beforehand.", "check_of_the_search": "Of 139 random reactions that were searched again, with 2.5 times the effort and other random starts, 0 of 263 species and 2 of 32 saddles came out over 4 kJ/mol lower. The largest fall in a barrier was 41 kJ/mol (13%). The reaction enthalpies moved by a mean of 0.1 kJ/mol (0.04%). That leaves out 1 whose repeat hadn't ended.", "products_less_reactants": {"enthalpy_at_298_K_kJ_per_mol": {"ωB97M-V": 264.0, "PBE0-D3(BJ)": 260.6, "r²SCAN-D4": 262.3, "ωB97M(2)": 256.3, "CCSD(T)": 263.1}, "agreement": "The 5 values agree on its sign. They span 8 kJ/mol, or 3% of ωB97M-V's.", "its_parts_kJ_per_mol": {"ωB97M-V electronic energy": 271.5, "spin–orbit shift": 0.0, "PBE0-D3(BJ) zero-point energy": -11.0, "heating to 298 K": 3.6}, "PBE0-D3(BJ)_entropy_at_298_K_J_per_mol_K": 252, "ωB97M-V_Gibbs_energy_at_1_bar_kJ_per_mol": {"298 K": 189, "500 K": 141, "700 K": 95}, "D3(BJ)_dispersion's_part_of_PBE0's_value_kJ_per_mol": 43.4}, "ceilings_on_the_rate": {"method": "A rough ceiling, as no path was searched: the equilibrium constant, times the rate at which the two products would rejoin if every collision of hard spheres 5 Å across did so, and at most kT/h. A barrier to rejoining, a change of spin or the need to line up makes the real rate lower, perhaps by powers of ten. It's the forward rate alone, in the high-pressure limit, so a small molecule at a reactor's pressure can be far slower, and a surface far faster. The rates aren't checked against measurements, and an error of 10 kJ/mol changes one 8-fold at 300 °C. The methods share their entropies, whose error can be tenfold too, and isn't in the spread.", "200 °C": {"log10_of_the_rate_per_s": {"ωB97M-V": -6.9, "PBE0-D3(BJ)": -6.5, "r²SCAN-D4": -6.7, "ωB97M(2)": -6.0, "CCSD(T)": -6.8}, "spread_across_methods_in_powers_of_ten": 0.9, "in_ωB97M-V": {"set_by": "the products' parting", "ΔH_kJ_per_mol": 262, "log10_of_the_prefactor_of_exp(−ΔH/RT)_per_s": 22.0}}, "300 °C": {"log10_of_the_rate_per_s": {"ωB97M-V": -2.0, "PBE0-D3(BJ)": -1.7, "r²SCAN-D4": -1.8, "ωB97M(2)": -1.3, "CCSD(T)": -1.9}, "spread_across_methods_in_powers_of_ten": 0.7, "in_ωB97M-V": {"set_by": "the products' parting", "ΔH_kJ_per_mol": 261, "log10_of_the_prefactor_of_exp(−ΔH/RT)_per_s": 21.8}}, "400 °C": {"log10_of_the_rate_per_s": {"ωB97M-V": 1.4, "PBE0-D3(BJ)": 1.7, "r²SCAN-D4": 1.6, "ωB97M(2)": 2.0, "CCSD(T)": 1.5}, "spread_across_methods_in_powers_of_ten": 0.6, "in_ωB97M-V": {"set_by": "the products' parting", "ΔH_kJ_per_mol": 259, "log10_of_the_prefactor_of_exp(−ΔH/RT)_per_s": 21.5}}}, "species": [{"species": "[AlMe2(OtBu)]2", "name": "(tert-butoxo)dimethylaluminium dimer", "formula": "C12H30Al2O2", "spin": "singlet", "starts_relaxed": {"by the learned potential": 64, "by DFT, until clearly higher": 2}, "in_PBE0-D3(BJ)": {"bonds_to_the_centre": [{"ligand": "Me", "count": 4, "distances_Å": {"Al–C": 1.961}, "bond_order": 0.78, "relaxed_force_constant_N_per_m": 223, "ligand's_intrinsic_charge_e": -0.41}, {"ligand": "OtBu", "count": 2, "binds": "bridging", "distances_Å": {"Al–O": [1.852, 1.852]}, "sum_of_those_bonds'_orders": 0.95, "ligand's_intrinsic_charge_e": -0.35}], "angles_degrees": {"C–Al–C": [120], "C–Al–O": [112, 113], "O–Al–O": [81]}, "distance_between_the_centres_Å": 2.819, "bond_order_between_the_centres": 0.04, "centre's_charge_e": {"intrinsic": 1.18, "Bader": 2.42}, "dipole_moment_D": 0.01, "highest_filled_level_eV": -6.85, "orbital_gap_eV": 6.53, "zero_point_energy_kJ_per_mol": 1045.1, "entropy_at_298_K_J_per_mol_K": 670, "strongest_harmonic_infrared_bands_[cm⁻¹,km/mol]": [[709, 414], [720, 364], [970, 440], [1219, 408], [3142, 143]], "atoms_Å": "Al 0.000 0.000 0.000; C -0.474 1.804 0.606; H 0.259 2.554 0.290; H -0.519 1.862 1.698; H -1.448 2.125 0.224; C 1.632 -0.853 0.676; H 2.511 -0.223 0.510; H 1.586 -1.036 1.755; H 1.827 -1.815 0.194; C -3.461 -2.233 0.695; C -2.027 -1.906 1.075; C -1.993 -1.033 2.317; C -1.221 -3.177 1.285; O -1.442 -1.161 -0.005; H -3.493 -2.857 -0.202; H -3.951 -2.784 1.499; H -4.026 -1.320 0.503; H -0.965 -0.790 2.593; H -2.448 -1.555 3.161; H -2.537 -0.103 2.149; H -1.226 -3.788 0.381; H -1.642 -3.765 2.102; H -0.186 -2.937 1.531; Al -1.656 -1.358 -1.834; C -3.287 -0.501 -2.508; H -4.168 -1.128 -2.339; H -3.478 0.462 -2.026; H -3.243 -0.320 -3.587; C -1.186 -3.162 -2.443; H -1.921 -3.909 -2.127; H -0.213 -3.485 -2.064; H -1.143 -3.218 -3.536; C 1.806 0.875 -2.526; C 0.374 0.545 -2.909; C 0.345 -0.330 -4.150; C -0.434 1.815 -3.124; O -0.212 -0.198 -1.829; H 1.835 1.500 -1.630; H 2.298 1.425 -3.330; H 2.372 -0.037 -2.331; H -0.683 -0.575 -4.429; H 0.801 0.191 -4.993; H 0.889 -1.259 -3.979; H -0.432 2.427 -2.221; H -0.010 2.402 -3.940; H -1.468 1.573 -3.372"}}, {"species": "AlMe2(OtBu)", "name": "(tert-butoxo)dimethylaluminium", "formula": "C6H15AlO", "spin": "singlet", "starts_relaxed": {"by the learned potential": 32, "by DFT, until clearly higher": 3}, "in_PBE0-D3(BJ)": {"bonds_to_the_centre": [{"ligand": "Me", "count": 2, "distances_Å": {"Al–C": 1.953}, "bond_order": 0.8, "relaxed_force_constant_N_per_m": 229, "ligand's_intrinsic_charge_e": -0.4}, {"ligand": "OtBu", "count": 1, "distances_Å": {"Al–O": 1.693}, "bond_order": 0.83, "relaxed_force_constant_N_per_m": 386, "ligand's_intrinsic_charge_e": -0.47}], "angles_degrees": {"C–Al–C": [123], "C–Al–O": [115, 121]}, "centre's_charge_e": {"intrinsic": 1.25, "Bader": 2.36}, "dipole_moment_D": 0.81, "highest_filled_level_eV": -7.36, "orbital_gap_eV": 6.94, "zero_point_energy_kJ_per_mol": 517.0, "entropy_at_298_K_J_per_mol_K": 461, "strongest_harmonic_infrared_bands_[cm⁻¹,km/mol]": [[718, 121], [745, 98], [1086, 210], [1245, 202], [3133, 113]], "atoms_Å": "Al 0.000 0.000 0.000; C -0.110 0.569 1.865; H 0.523 -0.065 2.496; H 0.235 1.597 1.999; H -1.123 0.498 2.266; C 1.127 0.883 -1.315; H 0.681 1.830 -1.637; H 2.110 1.128 -0.903; H 1.271 0.270 -2.207; C -3.121 -1.575 0.255; C -1.811 -2.273 -0.089; C -1.240 -2.962 1.145; C -2.035 -3.289 -1.200; O -0.889 -1.323 -0.572; H -2.967 -0.843 1.051; H -3.873 -2.290 0.593; H -3.510 -1.056 -0.623; H -1.078 -2.240 1.948; H -0.285 -3.433 0.902; H -1.918 -3.734 1.514; H -2.422 -2.791 -2.090; H -1.092 -3.772 -1.462; H -2.747 -4.058 -0.893"}}], "notes_on_the_results": {"remarks": ["The dimer is bridged by 2 OtBu."]}, "run_times": ["search over shapes, conformers and spins, with the learned potential OrbMol-v2, 2 runs (23 to 46 atoms): 127 to 1,451 s each on 4 vCPUs (AMD EPYC).", "PBE0-D3(BJ) relaxations and vibrations, in the DFT code (46 atoms): 924 s on 16 vCPUs (AMD EPYC).", "single points in four functionals, with PBE0's charges and bond orders, in the DFT code (46 atoms): 347 s on 16 vCPUs (AMD EPYC).", "PBE0-D3(BJ) relaxations and vibrations, in the DFT code (23 atoms): 132 s on 8 vCPUs (AMD EPYC).", "single points in four functionals, with PBE0's charges and bond orders, in the DFT code (23 atoms): 81 s on 8 vCPUs (AMD EPYC).", "CCSD(T) in a triple-zeta basis, and MP2 in a quadruple-zeta one, in the DFT code (46 atoms): 187 s on one H200.", "CCSD(T) in a triple-zeta basis, and MP2 in a quadruple-zeta one, in the DFT code (23 atoms): 248 s on 32 vCPUs (AMD EPYC)."]}